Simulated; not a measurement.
{"formula": "CoSiF6·6H2O", "space_group": "P-1", "property": "Bader charges", "method": {"name": "r²SCAN+U+rVV10 (U = 2.3 eV on Co), with Bader's analysis of the density", "program": "our DFT code", "known_error": "In our tests on over 100 crystals, our DFT code's and VASP's mean charges of an element differed by 0.01 e in the median, and by about 0.3 e at most, in perchlorates, where our DFT code's match a calculation with all the electrons."}, "notes": ["A Bader charge is not an oxidation state: in a salt it's usually smaller, and in an alloy it also counts how the atoms share the space.", "Our own script averages the atoms' charges, and gives any maximum of the density on a bond between two like atoms of a non-metal or metalloid to those atoms.", "The remaining notes are on the crystal's structure and ground state.", "In our tests on oxides, the gap in r²SCAN with a U missed measured ones by 0.5 eV on average, and was about as often too wide as too narrow.", "r²SCAN+U+rVV10 can choose the wrong magnetic order, or give one to a crystal that really has none.", "With a U, an order of the d orbitals can distort a crystal far more than it really does."], "caution": "The crystal's structure or ground state is in some doubt; see the notes after the results.", "structure": {"cell": {"a": 6.084, "b": 6.104, "c": 6.195, "alpha": 96.16, "beta": 96.8, "gamma": 95.95}, "sites": [["Co", "1a", 0, 0, 0], ["H", "2i", 0.0637, 0.42, 0.1862], ["H", "2i", 0.1702, 0.6834, 0.7629], ["H", "2i", 0.1899, 0.0645, 0.4162], ["H", "2i", 0.2263, 0.8237, 0.3183], ["H", "2i", 0.3157, 0.2312, 0.8227], ["H", "2i", 0.4193, 0.202, 0.0626], ["Si", "1h", 0.5, 0.5, 0.5], ["O", "2i", 0.0653, 0.687, 0.8695], ["O", "2i", 0.1259, 0.9373, 0.3117], ["O", "2i", 0.3115, 0.1362, 0.9387], ["F", "2i", 0.2772, 0.342, 0.5654], ["F", "2i", 0.3406, 0.5677, 0.279], ["F", "2i", 0.4317, 0.7225, 0.6548]], "relaxed_in": "r²SCAN+U+rVV10 (U = 2.3 eV on Co)", "starting_structure": "a calculated one from the Materials Project"}, "values": {"mean_charges_e": {"Co": 1.5, "H": 0.64, "Si": 3.41, "O": -1.24, "F": -0.86}, "mean_basin_volumes_Å3": {"Co": 9.2, "H": 1.9, "Si": 2.3, "O": 17.3, "F": 14.4}}, "ground_state": {"method": "r²SCAN+U+rVV10", "program": "our DFT code", "energy_above_hull_meV_per_atom": 0, "magnetic_order": "ferromagnetic", "kind_of_order_is_decided_in_this_method": false}, "notes_on_the_results": {"notes": ["The remaining notes are on the crystal's structure and ground state.", "The crystal's relaxation moved far from the starting structure.", "The crystal's relaxation began in space group R-3 with 26 atoms in the primitive cell, and didn't keep that symmetry.", "The magnetic order is undecided, since the lowest states are too close to rank with confidence."]}, "run_times": {"this_property": ["Our DFT code, r²SCAN+U+rVV10 single point with Bader charges (26 atoms, 192 k-points, spin-polarised): 70 s on 16 vCPUs (AMD EPYC)."]}}